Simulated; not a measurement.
{"formula": "KTlSiSe3", "space_group": "C2/m", "property": "orbital make-up of the electronic states", "method": {"name": "r²SCAN+rVV10, with Löwdin's projections of the states", "program": "our DFT code", "known_error": "In our tests on 61 crystals, our DFT code and VASP agreed within 0.05 eV on a centre and 1 point on a share nine times in ten, but another choice of orbitals often changes a share by 10 to 60% of itself, and typically moves a centre by 0.1 eV, or by 0.3 for an early metal's d and 0.7 for a metal's p."}, "notes": ["Our DFT code projects the states on free atoms' orbitals, made orthogonal by Löwdin's method, and our own script averages over energy, so counts and shares are approximate.", "A shell's centre is the mean energy of the middle 80% of its filled states, over all its element's atoms, and its marks are the means around their 10% and 90% points. Its count includes its share of the bonds, so a formally empty shell has one too.", "Energies are from the valence-band top, and states are counted down to −17 eV. A shell may have gaps between its marks, so its centre is a mean and needn't be a level. Weight in a distant band can pull a mark far out, and the centre too.", "The shares of the highest filled and the lowest empty state are means over any states that are degenerate with them. Those within 0.3 eV can differ, since a flatter band nearby can outweigh that state.", "The rest of the states lies in shells that aren't named, such as most elements' outer s, or in no orbital, as between the atoms. Most metals' empty p shells aren't projected on, so their neighbours' counts and shares take in part of that weight.", "These states are calculated without spin–orbit coupling, which would split Se 4p and Tl 6p.", "The remaining notes are on the crystal's structure and ground state.", "The gap in r²SCAN+rVV10 is typically 20 to 30% too narrow, by our tests."], "values": {"filled_shells": {"K 3p": {"electrons_per_atom": 6.0, "centre_eV": -13.46, "lower_mark_eV": -13.5, "upper_mark_eV": -13.3}, "Tl 6s": {"electrons_per_atom": 1.9, "centre_eV": -4.08, "lower_mark_eV": -5.5, "upper_mark_eV": -0.5}, "Tl 6p": {"electrons_per_atom": 1.0, "centre_eV": null, "lower_mark_eV": null, "upper_mark_eV": -0.6}, "Si 3p": {"electrons_per_atom": 2.3, "centre_eV": null, "lower_mark_eV": null, "upper_mark_eV": -2.4}, "Se 4p": {"electrons_per_atom": 4.6, "centre_eV": -1.99, "lower_mark_eV": -5.3, "upper_mark_eV": -0.5}}, "shares_within_0.3_eV_of_the_valence_band_top_percent": {"Se 4p": 73, "Tl 6s": 19, "Tl 6p": 4, "Si 3p": 1, "the rest": 3}, "shares_within_0.3_eV_of_the_conduction_band_bottom_percent": {"Se 4p": 30, "Tl 6p": 25, "Si 3p": 9, "Tl 6s": 1, "the rest": 35}, "shares_of_the_highest_filled_state_percent": {"Se 4p": 69, "Tl 6s": 24, "Tl 6p": 4, "the rest": 3}, "shares_of_the_lowest_empty_state_percent": {"Se 4p": 27, "Tl 6p": 27, "Si 3p": 9, "Tl 6s": 1, "the rest": 36}}, "structure": {"cell": {"a": 12.955, "b": 6.852, "c": 9.468, "beta": 122.67}, "sites": [["K", "4i", 0.201, 0, 0.8254], ["Tl", "4i", 0.3944, 0, 0.6051], ["Si", "4i", 0.1137, 0, 0.1837], ["Se", "4g", 0, 0.2524, 0], ["Se", "4i", 0.1038, 0, 0.4112], ["Se", "4i", 0.3036, 0, 0.2334]], "relaxed_in": "r²SCAN+rVV10", "starting_structure": "a calculated one, made by putting other elements into a structure from the Materials Project or the Crystallography Open Database and relaxing it with the learned potential PET-OMat"}, "ground_state": {"method": "r²SCAN+rVV10", "program": "our DFT code", "energy_above_hull_meV_per_atom": 0, "magnetic_order": "none"}, "notes_on_the_results": {"notes": ["Part of Tl 6p lies far down, among the s bands, which pull its lower mark down to −12.8 eV, and can pull its centre too, which comes out at −3.42 eV, so neither is given as a value.", "Part of Si 3p lies far down, among the s bands, which pull its lower mark down to −12.8 eV, and can pull its centre too, which comes out at −5.83 eV, so neither is given as a value.", "The highest energy at which K 3p holds most of the states is −13.35 eV, and the next band begins 0.35 eV above that."]}, "run_times": {"this_property": ["Our DFT code, r²SCAN+rVV10 single point with density of states (12 atoms, 5×5×5 k-mesh, 10×10×10 k-mesh for the density of states): 1.9 min on 16 vCPUs (Intel Xeon)."]}}